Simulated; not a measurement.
{"formula": "Li2CdSnS4", "space_group": "Pmn2_1", "property": "point defect", "of": {"defect": "Cd on Li's site"}, "method": {"name": "r²SCAN supercell at one k-point, searched from several starting structures in PBEsol, corrected for its size, and set against HSE06's band edges", "program": "VASP 6.6.1, with our DFT code for the band edges and the permittivity, and pydefect 0.10.1 for the correction"}, "notes": ["Charges from +1 to −3 were calculated, in a supercell of 48 atoms whose images lie 9.6 Å apart. There, at one mean-value k-point, away from Γ, VASP relaxed 20 defect structures with PBEsol, and then, with r²SCAN, the best at each charge that the defect held. A relaxation stops, often at its first step in the second functional, once it is predicted to gain under 4 meV more in the first or 8 meV in the second, and that gain is counted. One that runs out of steps may have up to 50 meV left. The size correction (after Kumagai and Oba) uses a static permittivity of 6.5 to 8.2 by axis.", "The band edges are HSE06's, by our DFT code, 3.1 eV apart. Aligned by the mean electrostatic potential, HSE06's valence-band top lies 0.41 eV below r²SCAN's, and its conduction-band bottom 0.18 eV above r²SCAN's, whose gap is 2.48 eV with the supercell's settings. These values leave out spin–orbit coupling, which narrows the ground state's gap by 0.02 eV. Unless it is said below, a deep level stays put while those edges move, so its depth changes by that edge's shift.", "Only the nearest neighbours are listed, so longer bonds may be left out.", "The remaining notes are on the crystal's structure and ground state.", "The gap in r²SCAN is typically 20 to 30% too narrow, by our tests."], "caution": "Some of these results are doubtful; see the notes after them.", "values": {"stable_charges": null, "transition_levels": null, "formation_energy_with_fermi_level_at_valence_band_top_eV": null, "formation_energy_with_fermi_level_in_mid_gap_eV": null}, "structure": {"cell": {"a": 8, "b": 6.988, "c": 6.536}, "sites": [["Li", "4b", 0.2482, 0.1684, 0], ["Cd", "2a", 0, 0.3419, 0.5], ["Sn", "2a", 0, 0.6698, 0.9977], ["S", "2a", 0, 0.3424, 0.1089], ["S", "2a", 0, 0.6847, 0.63], ["S", "4b", 0.2408, 0.8375, 0.1257]], "relaxed_in": "r²SCAN", "starting_structure": "a measured one from the Crystallography Open Database"}, "ground_state": {"method": "r²SCAN", "program": "our DFT code", "energy_above_hull_meV_per_atom": 0, "magnetic_order": "none"}, "notes_on_the_results": {"notes": ["The defect's levels aren't settled, since at a charge of −3 the whole cell rearranged. Started from the same rearrangement, the perfect supercell gains nothing that matters in PBEsol, so the rearrangement is the defect's own, and reaches too far for this cell.", "The study goes on without counting those runs of the defect, so none of the numbers below is settled. As the Fermi level rises through the gap, the defect's charge goes from +1 to 0, then −1. (+1/0) lies 2.50 eV above the valence-band top and 0.56 eV below the conduction-band bottom: its electron traps itself on and around one Sn (one with 4 S neighbours). That comes from the closed shell's own orbital, counted from the band edge, which avoids the self-interaction that spreads such a carrier. This level moves with that edge, so HSE06's shift is no part of its depth. In our tests an electron that spreads this far over its neighbours came out up to 1 eV deeper than in HSE06, where that charge often wasn't stable. (0/−1) isn't settled: it comes out 2.93 eV above the valence-band top and 0.13 eV below the conduction-band bottom, but would move towards the trapped electron's level by as much as that one is too deep. The crossing (+1/−1) doesn't depend on that, and lies 2.72 eV above the valence-band top. A missing state could only deepen the donor level.", "At a charge of +1, it has 4 S at 2.53 Å, where Li had 4 S at 2.42 to 2.45 Å. At a charge of −1, it has 4 S at 2.50 to 2.55 Å, where Li had 4 S at 2.42 to 2.45 Å, and lies 0.3 Å off the site, and one S atom has moved 1.2 Å off its site. At a charge of 0 the defect has the trapped electron. 34% of its orbital is on one Sn, with 57% in all on four S nearby. The Sn's 4 bonds to S, of 2.39 to 2.43 Å, lengthen by between 0.12 and 0.22 Å.", "Formation energy, not settled: −0.11 eV with the Fermi level in mid-gap (−1.65 eV at the valence-band top and 0.72 eV at the conduction-band bottom), under the conditions of growth that favour the defect most, with chemical potentials, counted from the elements at 0 K, of −1.11 eV for Cd and −2.26 eV for Li, in equilibrium with solid CdS from the Materials Project and solid SnS from the Materials Project. Under the conditions that favour it least, it costs 0.66 eV more. Where the energy is below zero, the defect would form until it had moved the Fermi level.", "At a charge of 0 the defect can capture a hole from the valence-band top, which frees 2.50 eV. Its luminescence isn't settled, since its levels aren't, so these numbers are only for information. The atoms then move, by 3.2 amu^½ Å in mass-weighted distance, and give 0.81 eV to phonons, so the emission peaks at 1.69 eV. Of that relaxation, 0.15 eV is the correction for the cell's size, mostly for the ions' polarisation beyond it. The motion and its forces are only those within the cell. By the forces that set off that motion, the phonons' mean energy is 34 meV, and so the Huang–Rhys factor is 24. That makes the band 0.39 eV wide at half its height in the cold, and 0.51 eV at 300 K. The two states' parabolas cross 0.89 eV up, which is the classical barrier to capture without light. Any error in HSE06's gap passes into these energies.", "At a charge of −1 and −3 at least one starting structure didn't settle, or rearranged the whole cell, and is left out.", "These further numbers aren't settled. Another state at a charge of −3 isn't counted, since the whole cell rearranged. If it is counted, then by r²SCAN's own states, at +1, 0, −1, −2 and −3, without the trapped one, the uncounted state at a charge of −3 misses being stable by 0.26 eV."], "on_the_method": {"known_error": "This sort of defect wasn't checked systematically, but donors' levels deeper than 0.1 eV were 0.4 eV from measured ones on average, and anion vacancies' 0.6 eV; formation energies were 0.5 eV off for Schottky and Frenkel pairs, nearly all in halides, and a like calculation of neutral oxygen vacancies was 0.8 eV off."}}, "run_times": {"this_property": ["Our DFT code, r²SCAN single point (16 atoms, 36 k-points): 12 s on 4 vCPUs (Intel Xeon 6975P-C).", "Our DFT code, HSE06 single point (16 atoms, 36 k-points): 82 s on 16 vCPUs (AMD EPYC).", "Our DFT code, r²SCAN single point with band energies (16 atoms, 54 k-points, bands at 4 k-points): 20 s on 4 vCPUs (AMD EPYC).", "Our DFT code, r²SCAN DFPT Γ-point phonons, permittivity and Born charges with their ground state (16 atoms, 48 k-points, further k-points of its own for the field's response): 93 s on 16 vCPUs (Intel Xeon).", "pydefect, finite-size charge corrections, 26 runs: 2 to 3 s each on 4 vCPUs, summing to 60 s.", "Its runs, timed or not, include those on the perfect crystal, and any on an element, but not those behind its hull of competing phases."]}}